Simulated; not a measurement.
{"formula": "Ba5SrZn4", "space_group": "P4/mmm", "property": "Bader charges", "method": {"name": "r²SCAN, with Bader's analysis of the density", "program": "our DFT code", "known_error": "In our tests on over 100 crystals, our DFT code's and VASP's mean charges of an element differed by 0.01 e in the median, and by about 0.3 e at most, in perchlorates, where our DFT code's match a calculation with all the electrons."}, "notes": ["Sites are numbered by element in the order of the structure's list, and are given only where an element's atoms differ by 0.05 e or more.", "A Bader charge is not an oxidation state: in a salt it's usually smaller, and in an alloy it also counts how the atoms share the space.", "Our own script averages the atoms' charges, and gives any maximum of the density on a bond between two like atoms of a non-metal or metalloid to those atoms.", "Electrons between the atoms, as in an electride, count as an atom's unless the density has a maximum there."], "structure": {"cell": {"a": 4.107, "c": 23.107}, "sites": [["Ba", "1a", 0, 0, 0], ["Ba", "2g", 0, 0, 0.1767], ["Ba", "2g", 0, 0, 0.3487], ["Sr", "1d", 0.5, 0.5, 0.5], ["Zn", "2h", 0.5, 0.5, 0.0874], ["Zn", "2h", 0.5, 0.5, 0.2665]], "relaxed_in": "r²SCAN", "starting_structure": "a calculated one from the Alexandria database"}, "values": {"mean_charges_e": {"Ba": 0.96, "Sr": -0.17, "Zn": -1.16}, "charges_of_unlike_sites_e": {"Ba1": 1.04, "Ba2": 1.06, "Ba3": 0.82, "Zn1": -1.05, "Zn2": -1.26}, "mean_basin_volumes_Å3": {"Ba": 34.5, "Sr": 62.1, "Zn": 38.8}}, "ground_state": {"method": "r²SCAN", "program": "our DFT code", "energy_above_hull_meV_per_atom": 36, "magnetic_order": "none"}, "run_times": {"this_property": ["Our DFT code, r²SCAN single point with Bader charges (10 atoms, 288 k-points): 35 s on 4 vCPUs (AMD EPYC)."]}}